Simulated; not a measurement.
{"formula": "Sr3Si2As4", "space_group": "C2/c", "property": "point defect", "of": {"defect": "interstitial H"}, "method": {"name": "r²SCAN+rVV10 supercell at one k-point, searched from several starting structures in PBEsol, corrected for its size, and set against HSE06's band edges", "program": "VASP 6.6.1, with our DFT code for the band edges and the permittivity, and pydefect 0.10.1 for the correction", "known_error": "Hydrogen's levels were 0.07 eV from measured ones on average in eight semiconductors; formation energies were 0.5 eV off for Schottky and Frenkel pairs, nearly all in halides, and a like calculation of neutral oxygen vacancies was 0.8 eV off."}, "notes": ["Charges from +1 to −1 were calculated, in a supercell of 54 atoms whose images lie 10.5 Å apart. There, at one mean-value k-point, away from Γ, VASP relaxed 14 defect structures with PBEsol, and then, with r²SCAN+rVV10, the best at each charge that the defect held. A relaxation stops, often at its first step in the second functional, once it is predicted to gain under 4 meV more in the first or 8 meV in the second, and that gain is counted. One that runs out of steps may have up to 50 meV left. The size correction (after Kumagai and Oba) uses a static permittivity of 13.2 to 15.1 by axis.", "H₂ is taken as no richer than at 1000 K and 1 bar, and all else is at 0 K.", "Only its likeliest places were calculated, so a lower one may have been missed. Only the nearest neighbours are listed, so longer bonds may be left out.", "The remaining notes are on the crystal's structure and ground state.", "The gap in r²SCAN+rVV10 is typically 20 to 30% too narrow, by our tests."], "structure": {"cell": {"a": 9.197, "b": 16.824, "c": 7.373, "beta": 122.49}, "sites": [["Sr", "4e", 0, 0.0582, 0.25], ["Sr", "4e", 0, 0.5655, 0.25], ["Sr", "4e", 0, 0.8136, 0.25], ["Si", "8f", 0.1514, 0.3209, 0.3441], ["As", "8f", 0.245, 0.4334, 0.2523], ["As", "8f", 0.2467, 0.1968, 0.2816]], "relaxed_in": "r²SCAN+rVV10", "starting_structure": "a measured one from the Crystallography Open Database"}, "values": {"host_band_gap_eV": 1.49, "stable_charges": [1, -1], "transition_levels": [{"charges": "+1/-1", "above_valence_band_eV": 0.96, "below_conduction_band_eV": 0.53}], "formation_energy_with_fermi_level_at_valence_band_top_eV": {"+1": 0.55, "-1": 2.48}, "formation_energy_with_fermi_level_in_mid_gap_eV": 1.29, "growth_for_these_energies": {"favours_the_defect": "most", "chemical_potentials_from_elements_at_0_K_eV": {"H": -0.71}, "in_equilibrium_with": ["H₂ gas at 1000 K and 1 bar"]}}, "ground_state": {"method": "r²SCAN+rVV10", "program": "our DFT code", "energy_above_hull_meV_per_atom": 0, "magnetic_order": "none"}, "notes_on_the_results": {"notes": ["Aligned by the mean electrostatic potential, HSE06's valence-band top lies 0.21 eV below r²SCAN+rVV10's, and its conduction-band bottom 0.12 eV above r²SCAN+rVV10's, whose gap is 1.16 eV with the supercell's settings. Unless it is said below, a deep level stays put while those edges move, so its depth changes by that edge's shift.", "The level (+1/−1) takes more than one electron at once (negative U), and there the charge 0 lies 0.50 eV higher by a hydrogen-like estimate.", "At a charge of +1, it has 1 As at 1.55 Å. At a charge of −1, it has 1 Si at 1.58 Å, and one Si atom has moved 0.7 Å towards it."]}, "run_times": {"this_property": ["Our DFT code, r²SCAN single point (18 atoms, 3×3×3 k-mesh): 10 s on 4 vCPUs (AMD EPYC).", "Our DFT code, r²SCAN single point (18 atoms, 90 k-points): 10 s on 16 vCPUs (AMD EPYC).", "Our DFT code, r²SCAN single point with band energies (18 atoms, 3×3×3 k-mesh, bands at 66 k-points): 15 s on 16 vCPUs (AMD EPYC).", "Our DFT code, r²SCAN single point with band energies, 2 runs (18 atoms): 11 s (3×3×3 k-mesh, bands at 5 k-points) and 20 s (40 k-points, bands at 4 k-points) on 4 vCPUs (AMD EPYC).", "Our DFT code, HSE06 single point with band energies (18 atoms, 36 k-points, bands at 5 k-points): 3.0 min on 32 vCPUs (AMD EPYC).", "Our DFT code, r²SCAN DFPT Γ-point phonons, permittivity and Born charges with their ground state (18 atoms, 48 k-points, further k-points of its own for the field's response): 3.0 min on 16 vCPUs (AMD EPYC).", "pydefect, finite-size charge corrections, 14 runs: 2 to 5 s each on 4 vCPUs (AMD EPYC), summing to 45 s.", "Its runs, timed or not, include those on the perfect crystal, and any on an element, but not those behind its hull of competing phases."]}}